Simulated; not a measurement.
{"formula": "La2SnSi", "space_group": "P2_1/m", "property": "magnetic ground state among collinear orders", "method": {"name": "r²SCAN", "program": "dft", "known_error": "On metals with no moment on V to Ni or in an f shell in our tests, it told rightly whether a magnet has a net moment or is an antiferromagnet in 4 of 7, gave moments to 7 of 18 that have no magnetic order, and made weak magnets' moments several times too large. Its competing phases and elements may have used any of our builds. Put on one zero, their energies agreed within 0.13 meV per atom in nine of ten, but about one magnetic run in fifty ended in another state."}, "notes": ["The moments are spins alone, and a site's is that within a sphere whose radius is about 0.4 of its atom's shortest bond.", "A label such as La1 counts that element's sites, in the structure's order.", "The values leave out spin–orbit coupling."], "caution": "Some of these results are doubtful; see the notes after them.", "values": {"magnetic_order": "antiferromagnetic", "kind_of_order_is_decided_in_this_method": true, "net_moment_μB_per_formula_unit": 0.0, "site_moments_μB": {"La1": [0.1, -0.1], "La2": [0.13, -0.13]}, "list_of_orders": [{"order": "the ground state's order", "energy_meV_per_magnetic_atom": -7.9}, {"order": "parallel spins", "energy_meV_per_magnetic_atom": 0}, {"order": "no moments", "energy_meV_per_magnetic_atom": 2.8}]}, "structure": {"cell": {"a": 6.33, "b": 4.219, "c": 9.157, "beta": 107.59}, "sites": [["La", "2e", 0.1958, 0.25, 0.4206], ["La", "2e", 0.7262, 0.25, 0.9383], ["Sn", "2e", 0.6324, 0.25, 0.2871], ["Si", "2e", 0.1336, 0.25, 0.7895]], "relaxed_in": "r²SCAN", "starting_structure": "a calculated one from the Alexandria database"}, "ground_state": {"method": "r²SCAN", "program": "dft", "energy_above_hull_meV_per_atom": 42}, "notes_on_the_results": {"notes": ["By their coarse meshes of k-points, the list's energies can be several meV off.", "Spins are opposed in all of the La1–La1 pairs at 3.86 Å and in none of the La2–La2 pairs at 3.92 Å. The spins form (1 0 −1) layers 2.6 to 3.3 Å apart, two up and two down. Only some starts reach its moments, and DFT often gives such a metal moments that the real one lacks, so this one's may not be real.", "This is the lowest state found from seven collinear starts. The list's distances and energies, per La, are from rougher runs with fewer k-points, on the structure relaxed from parallel spins. With the two compared states relaxed and with the full k-points, this state lies 7.9 meV per La below parallel spins. Most of the moment lies outside the spheres of the atoms that count as magnetic, so these energies aren't couplings between those atoms' spins."]}}